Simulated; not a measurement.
{"formula": "Cu2ZnSiTeS3", "space_group": "Cm", "property": "point defect", "of": {"defect": "F on Te's site"}, "method": {"name": "r²SCAN supercell at one k-point, searched from several starting structures in PBEsol, corrected for its size, and set against HSE06's band edges", "program": "VASP 6.6.1, with our DFT code for the band edges and the permittivity, and pydefect 0.10.1 for the correction"}, "notes": ["Charges from +1 to −1 were calculated, in a supercell of 48 atoms whose images lie 10.1 Å apart. There, at one mean-value k-point, away from Γ, VASP relaxed eleven defect structures with PBEsol, and then, with r²SCAN, the best at each charge that the defect held. A relaxation stops, often at its first step in the second functional, once it is predicted to gain under 4 meV more in the first or 8 meV in the second, and that gain is counted. One that runs out of steps may have up to 50 meV left. The size correction (after Kumagai and Oba) uses a static permittivity of 9.5 to 10.7 by axis.", "Only the nearest neighbours are listed, so longer bonds may be left out.", "The remaining notes are on the crystal's structure and ground state.", "r²SCAN puts Cu's and Ag's filled d levels too high, so such a compound's gap is typically 0.6 to 1.1 eV too narrow, and can close."], "caution": "Some of these results are doubtful; see the notes after them.", "structure": {"cell": {"a": 7.723, "b": 7.565, "c": 6.612, "beta": 124.77}, "sites": [["Cu", "4b", 0, 0.2187, 0], ["Zn", "2a", 0.4912, 0, 0.46], ["Si", "2a", 0.9632, 0, 0.4617], ["Te", "2a", 0.3554, 0, 0.7403], ["S", "2a", 0.8618, 0, 0.7052], ["S", "4b", 0.3581, 0.2681, 0.2246]], "relaxed_in": "r²SCAN", "starting_structure": "a calculated one from the Open Quantum Materials Database"}, "values": {"host_band_gap_eV": 1.85, "stable_charges": [1, -1], "further_charges_may_be_stable": true, "transition_levels": [{"charges": "+1/-1", "above_valence_band_eV": 1.43, "below_conduction_band_eV": 0.41}], "formation_energy_with_fermi_level_at_valence_band_top_eV": {"+1": 0.59, "-1": 3.46}, "formation_energy_with_fermi_level_in_mid_gap_eV": 1.51, "growth_for_these_energies": {"favours_the_defect": "most", "chemical_potentials_from_elements_at_0_K_eV": {"F": -4.18, "Te": -0.18}, "in_equilibrium_with": ["the phases into which the crystal would decompose, in its place", "solid Cu₄Si from our own calculations", "solid SiS₂ from the Materials Project", "solid ZnTe from the Materials Project", "solid Cu₃SiTe₄ from Alexandria", "solid Cu₂ZnSiS₄ from the Materials Project", "solid SiF₄ from the Materials Project"]}}, "ground_state": {"method": "r²SCAN", "program": "our DFT code", "energy_above_hull_meV_per_atom": 50, "magnetic_order": "none"}, "notes_on_the_results": {"notes": ["Aligned by the mean electrostatic potential, HSE06's valence-band top lies 0.56 eV below r²SCAN's, and its conduction-band bottom 0.11 eV above r²SCAN's, whose gap is 1.18 eV with the supercell's settings. These values leave out spin–orbit coupling, which hardly changes the ground state's gap. Unless it is said below, a deep level stays put while those edges move, so its depth changes by that edge's shift.", "The level (+1/−1) takes more than one electron at once, but there the charge 0 lies 0.04 eV higher with its electron self-trapped (and its self-interaction taken out), so near that a negative U isn't shown.", "At a charge of +1, it has 1 Si at 1.62 Å, where Te had 1 Si at 2.49 Å, 2 Cu at 2.56 Å and 1 Zn at 2.60 Å (of which 2 Cu are now 3.43 to 3.47 Å away and 1 Zn is now 3.26 Å away), and lies 1.0 Å off the site. At a charge of −1, it has 1 Zn at 1.93 Å and 2 Cu at 2.35 to 2.40 Å, where Te had 1 Si at 2.49 Å, 2 Cu at 2.56 Å and 1 Zn at 2.60 Å (of which 1 Si is now 3.04 Å away), and lies 0.9 Å off the site.", "These energies put the crystal 50 meV per atom above its competing phases of other formulas, so it is taken as level with them, which narrows the chemical potentials' range or fixes them.", "The following capture's numbers are only for information, and aren't settled, since one of its two states is never stable. At a charge of 0 the defect can capture a hole from the valence-band top, which frees 1.48 eV. The atoms then move, by 6.6 amu^½ Å in mass-weighted distance, and give 0.80 eV to phonons, so the emission peaks at 0.67 eV. Of that relaxation, 0.08 eV is the correction for the cell's size, mostly for the ions' polarisation beyond it. The motion and its forces are only those within the cell. By the forces that set off that motion, the phonons' mean energy is 23 meV, and so the Huang–Rhys factor is 35. That makes the band 0.32 eV wide at half its height in the cold, and 0.50 eV at 300 K. The two states' parabolas cross 0.14 eV up, which is the classical barrier to capture without light. Any error in HSE06's gap passes into these energies. This capture is at the level (+1/0), 1.48 eV above the valence-band top and 0.37 eV below the conduction-band bottom. That isn't among the levels above, since the state at a charge of 0 misses being stable by 0.04 eV where it comes nearest. In that state the electron traps itself. 45% of its orbital is on one Zn, with 23% in all on three S nearby. The Zn's 3 bonds to S, of 2.28 to 2.31 Å, lengthen by between 0.14 and 0.24 Å. The Zn moves 0.79 Å relative to those neighbours.", "With the Fermi level at the valence-band top, the formation energy is 2.06 eV at a charge of 0. By these runs that charge is never stable.", "F₂ is taken as no richer than at 1000 K and 1 bar, and all else is at 0 K. No growth is in equilibrium with so unstable a crystal. Its own atoms' chemical potentials are on average 0.05 eV higher than those that are used, and one element's may be many times that, which would shift the formation energies, but not the levels."], "on_the_method": {"known_error": "Twenty donors' levels were 0.15 eV from measured ones on average, but the seven deeper than 0.1 eV were 0.4 off and the worst 1.4; formation energies were 0.5 eV off for Schottky and Frenkel pairs, nearly all in halides, and a like calculation of neutral oxygen vacancies was 0.8 eV off."}}, "run_times": {"this_property": ["Our DFT code, r²SCAN single point (8 atoms, 60 k-points): 8 s on 4 vCPUs (AMD EPYC).", "Our DFT code, HSE06 single point with band energies (8 atoms, 100 k-points, bands at 3 k-points): 75 s on 16 vCPUs (AMD EPYC).", "Our DFT code, r²SCAN single point with band energies (8 atoms, 128 k-points, bands at 4 k-points): 14 s on 4 vCPUs (AMD EPYC).", "Our DFT code, r²SCAN DFPT Γ-point phonons, permittivity and Born charges with their ground state (8 atoms, 128 k-points, further k-points of its own for the field's response): 55 s on 16 vCPUs (AMD EPYC).", "pydefect, finite-size charge corrections, 14 runs: 2 to 3 s each on 4 vCPUs, summing to 29 s.", "Its runs, timed or not, include those on the perfect crystal, and any on an element, but not those behind its hull of competing phases."]}}